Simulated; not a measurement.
{"formula": "Zr2CoGe2", "space_group": "C2/m", "property": "Bader charges", "method": {"name": "r²SCAN, with Bader's analysis of the density", "program": "our DFT code", "known_error": "In our tests on over 100 crystals, our DFT code's and VASP's mean charges of an element differed by 0.01 e in the median, and by about 0.3 e at most, in perchlorates, where our DFT code's match a calculation with all the electrons."}, "notes": ["Sites are numbered by element in the order of the structure's list, and are given only where an element's atoms differ by 0.05 e or more.", "A Bader charge is not an oxidation state: in a salt it's usually smaller, and in an alloy it also counts how the atoms share the space.", "Our own script averages the atoms' charges, and gives any maximum of the density on a bond between two like atoms of a non-metal or metalloid to those atoms.", "Electrons between the atoms, as in an electride, count as an atom's unless the density has a maximum there.", "The remaining notes are on the crystal's structure and ground state.", "r²SCAN puts the magnetic metals Cr, Fe and Co too low in energy beside many of their compounds, so one that has been made can seem unstable, most of all where that element is among its competing phases.", "r²SCAN can give a metal moments that are too large, or that the real one lacks, and can choose the wrong order."], "structure": {"cell": {"a": 9.978, "b": 3.997, "c": 9.621, "beta": 118.28}, "sites": [["Zr", "4i", -0.0026, 0, 0.1716], ["Zr", "4i", 0.1853, 0, 0.5995], ["Co", "4i", 0.2779, 0, 0.1293], ["Ge", "4i", 0.352, 0, 0.925], ["Ge", "4i", 0.4816, 0, 0.6247]], "relaxed_in": "r²SCAN", "starting_structure": "a calculated one, made by putting other elements into a structure from the Materials Project or the Crystallography Open Database and relaxing it with the learned potential PET-OMat"}, "values": {"mean_charges_e": {"Zr": 1.42, "Co": -0.51, "Ge": -1.16}, "charges_of_unlike_sites_e": {"Zr1": 1.51, "Zr2": 1.32, "Ge1": -0.87, "Ge2": -1.45}, "mean_basin_volumes_Å3": {"Zr": 15.3, "Co": 14.0, "Ge": 19.9}}, "ground_state": {"method": "r²SCAN", "program": "our DFT code", "energy_above_hull_meV_per_atom": 3, "magnetic_order": "antiferromagnetic"}, "run_times": {"this_property": ["Our DFT code, r²SCAN single point with Bader charges (20 atoms, 270 k-points, spin-polarised): 2.0 min on 16 vCPUs (AMD EPYC)."]}}